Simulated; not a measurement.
{"formula": "Nb4VW3", "space_group": "Pmmm", "property": "orbital make-up of the electronic states", "method": {"name": "r²SCAN, with Löwdin's projections of the states", "program": "our DFT code", "known_error": "In our tests on 61 crystals, our DFT code and VASP agreed within 0.05 eV on a centre and 1 point on a share nine times in ten, but another choice of orbitals often changes a share by 10 to 60% of itself, and typically moves a centre by 0.1 eV, or by 0.3 for an early metal's d and 0.7 for a metal's p."}, "notes": ["Our DFT code projects the states on free atoms' orbitals, made orthogonal by Löwdin's method, and our own script averages over energy, so counts and shares are approximate.", "A shell's centre is the mean energy of the middle 80% of its filled states, over all its element's atoms, and its marks are the means around their 10% and 90% points. Its count includes its share of the bonds, so a formally empty shell has one too.", "Energies are from the Fermi level, and states are counted down to −17 eV. A shell may have gaps between its marks, so its centre is a mean and needn't be a level. Weight in a distant band can pull a mark far out, and the centre too.", "Densities of states are of both spins, and are converged to about 5%, except beside narrow peaks and in dips. Those at the Fermi level are averaged over about 0.1 eV, so beside a steep edge they take in its tail.", "The rest of the states lies in shells that aren't named, such as most elements' outer s, or in no orbital, as between the atoms. Most metals' empty p shells aren't projected on, so their neighbours' counts and shares take in part of that weight.", "These states are calculated without spin–orbit coupling, which would split W 5d.", "The remaining notes are on the crystal's structure and ground state.", "A non-collinear magnetic order, of which none was calculated, may be lower.", "r²SCAN can give a metal moments that are too large, or that the real one lacks, and can choose the wrong order."], "caution": "The crystal's structure or ground state is in some doubt; see the notes after the results.", "values": {"filled_shells": {"Nb 4d": {"electrons_per_atom": 4.3, "centre_eV": -2.1, "lower_mark_eV": -4.0, "upper_mark_eV": -0.5}, "V 3d": {"electrons_per_atom": 3.8, "centre_eV": -1.47, "lower_mark_eV": -3.2, "upper_mark_eV": -0.3}, "W 5d": {"electrons_per_atom": 5.0, "centre_eV": -2.02, "lower_mark_eV": -3.8, "upper_mark_eV": -0.5}}, "states_at_the_fermi_level_per_eV_per_atom": 0.83, "mean_states_per_eV_per_atom_in_ranges_from_the_fermi_level": {"−1.5 to 0 eV": 1.27, "−0.3 to 0 eV": 0.88, "0 to 0.3 eV": 0.71, "0 to 1.5 eV": 0.53}, "shares_at_the_fermi_level_percent": {"Nb 4d": 39, "W 5d": 26, "V 3d": 20, "the rest": 15}, "states_at_the_fermi_level_per_eV_per_atom_of_its_element": {"Nb 4d": 0.65, "V 3d": 1.31, "W 5d": 0.58}}, "structure": {"cell": {"a": 3.224, "b": 4.553, "c": 9.104}, "sites": [["Nb", "1a", 0, 0, 0], ["Nb", "1c", 0, 0, 0.5], ["Nb", "2r", 0, 0.5, 0.25], ["V", "1f", 0.5, 0.5, 0], ["W", "1h", 0.5, 0.5, 0.5], ["W", "2s", 0.5, 0, 0.2465]], "relaxed_in": "r²SCAN", "starting_structure": "a calculated one from the Alexandria database"}, "ground_state": {"method": "r²SCAN", "program": "our DFT code", "energy_above_hull_meV_per_atom": 45, "magnetic_order": "antiferromagnetic", "kind_of_order_is_decided_in_this_method": false}, "notes_on_the_results": {"notes": ["Within 1.5 eV of the Fermi level the density of states, per eV and atom and averaged over about 0.1 eV, is highest (1.79) at −0.80 eV. It stays above half of that from −2.33 to −0.18 eV, which reaches beyond those 1.5 eV. Within 1.5 eV of the Fermi level it is lowest (0.37) at +0.70 eV.", "The remaining notes are on the crystal's structure and ground state.", "The magnetic order is undecided, since the lowest states are too close to rank with confidence."]}, "run_times": {"this_property": ["Our DFT code, r²SCAN single point with density of states (16 atoms, 192 k-points, 1,200-point k-mesh for the density of states, spin-polarised): 42 s on 16 vCPUs (AMD EPYC)."]}}